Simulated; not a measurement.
{"formula": "HoPdTl", "space_group": "P-62m", "property": "phonon-limited electrical resistivity", "method": {"name": "An attempt at harmonic phonons and their coupling to the electrons by linear response in r²SCAN, without spin–orbit coupling, and then at the Boltzmann equation, whose result our own script scales to the converged plasma energy", "program": "our DFT code"}, "notes": ["The 4f moments of Ho, which would scatter the carriers too, are left out. Spin–orbit coupling is left out, which may matter with Tl.", "The remaining notes are on the crystal's structure and ground state.", "Ho is calculated as trivalent, with its 4f electrons held in the core, so their moment and levels are left out. Its PAW file is pslibrary's, regenerated with an added f projector that was set by agreement with VASP.", "The ground state's values with spin–orbit coupling are our DFT code's without it, plus the changes that VASP finds in r²SCAN, since our DFT code can't add it with our PAW files that hold 4f electrons in the core."], "caution": "Some of these results are doubtful; see the notes after them.", "structure": {"cell": {"a": 7.804, "c": 3.706}, "sites": [["Ho", "3f", 0.4017, 0, 0], ["Pd", "1a", 0, 0, 0], ["Pd", "2d", "1/3", "2/3", 0.5], ["Tl", "3g", 0.7302, 0, 0.5]], "relaxed_in": "r²SCAN", "starting_structure": "a measured one from the Crystallography Open Database"}, "values": {"resistivity_300K_microohm_cm": null}, "ground_state": {"method": "r²SCAN", "program": "our DFT code", "energy_above_hull_meV_per_atom": 0, "magnetic_order_without_4f_moments": "none"}, "notes_on_the_results": {"notes": ["No value is given. Its Fermi surface has features that are too fine for the mesh. There were 2 runs, in which the phonons' mesh, the k-points and the Fermi surface's mesh stood for supercells of the following widths. At 11, 33 and 88 Å, the Fermi surface wasn't well resolved, and λ was 0.49. At 11, 33 and 132 Å, the same happened. No larger mesh was tried, by our limits on a calculation's memory and time.", "The run's numbers follow all the same. They may be far off.", "Our DFT code relaxed the crystal again in r²SCAN, where its volume is 0.2% smaller. Linear response gave its harmonic phonons and their coupling to the electrons, on a mesh that stands for a supercell 11 Å wide. The electrons' smearing of 0.4 eV, with which the phonons were calculated, can hide a weak charge-density wave. For the sums over the Fermi surface, the phonons and their coupling were interpolated onto a much denser mesh.", "By the Boltzmann equation, phonons give a perfect crystal 49.3 μΩ cm at 300 K, as the inverse of its mean conductivity. It is 76.6 in the plane of a and b, and 28.7 along c.", "Carriers, in r²SCAN: a plasma energy of 3.63 eV, 0.67 states per eV per atom at the Fermi level, and a root mean square speed of 0.40 × 10⁶ m/s. The plasma energy is a root mean square over directions. It is 2.77 in the plane of a and b, and 4.92 along c.", "Scattering: λ = 0.49, and λ_tr = 0.51 with each collision counted by how much it turns the current. Half of λ_tr comes from phonons under 9.1 meV. The lifetime, by Drude's formula, is 7.54 fs.", "In μΩ cm, the resistivity is 1207 λ_tr over the square of the plasma energy in eV, times 0.99 for how fully 300 K excites the phonons, and times 1.07 for the rest: the current favours the states that scatter least, and the bands change within kT of the Fermi level. With only the temperature and the phonons' excitation changed, as in Ziman's formula, it rises by 0.342% per K at 300 K, and falls to 10.7 μΩ cm at 77 K, where that formula errs high. Half of the resistivity at 77 K comes from phonons under 8.5 meV.", "The mean free path, weighted by the current, is 4.73 nm. A square wire 8 nm wide along c, the best of three directions at right angles, would have 33.3 μΩ cm, if its walls scatter every electron diffusely. Wires in other directions may differ: in our two tests on cubic metals, they gave up to 7% more in NiAl, and about twice as much in ReO₃.", "By Drude's formula, the resistivity is scaled from the plasma energy on the Fermi surface's mesh to the converged one. The mean free path isn't scaled, and its change with the mesh isn't given. With an eighth of the points on the mesh for the Fermi surface, the resistivity comes out within 1%, and the wire's differs by 1%. The density of states on the mesh for the Fermi surface is 10% below the converged one, so λ is probably about as much too low. The figure that is given for the states at the Fermi level is the converged one, and not the mesh's. These numbers are from the run at 11, 33 and 132 Å. At q = (0, 0, 0.5) and q = (0.5, 0, 0.5) in the reciprocal axes of the cell that is given, where a distortion would double the primitive cell, the phonons are merely interpolated, so an instability there could be missed.", "The remaining notes are on the crystal's structure and ground state.", "Learned potentials relaxed some other structures of this formula and put them higher, and DFT didn't calculate them, so one may still be lower."], "on_the_method": {"known_error": "In our tests it gave 0.35 to 1.6 times the measured resistivities of 37 compounds, and typically 0.85 times, but no crystal in those tests has 4f moments. Those runs had passed the checks that this one failed."}}, "run_times": {"this_property": ["Our DFT code, r²SCAN single point, 2 runs (9 atoms): 14 s (54 k-points) and 32 s (686 k-points) on 4 vCPUs (Intel Xeon).", "Our DFT code, r²SCAN relaxation (9 atoms, 250 k-points, 5 steps): 28 s on 4 vCPUs (Intel Xeon).", "Our DFT code, r²SCAN DFPT electron–phonon coupling with its ground state, Boltzmann resistivity and Eliashberg equations, 2 runs (9 atoms, 324 k-points, 12-point q-mesh): 17 min (6,144-point fine k- and q-mesh) and 20 min (20,736-point fine k- and q-mesh) on 60 vCPUs (Intel Xeon).", "Together these used 37 vCPU-hours."]}}